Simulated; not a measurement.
{"series": "the reactions of one O vacancy (at O111, a vacancy of O) in a stack of amorphous HfO₂ on amorphous InGa₃Zn₂O₈, by the reagent", "what_changes": "the reagent", "about": "These values are gathered from the members' own records, and the series may have further members that aren't given here. A pair of members is compared in the methods that have both. The methods disagree on it if two put it in opposite orders, each by more than any stated margin, and it's otherwise too close to tell if one is within that margin. Signs are counted likewise. A percentage is null where the mean size is within the margin. Agreement between methods doesn't show that they're right.", "quantities": [{"quantity": "the barrier from the start, in eV", "methods_and_checks": ["Plane-wave PAW DFT, with waves that fade out about a cutoff of 510 eV and end at 561, the one k-point (¼, ¼, ¼) and 0.01 eV of Gaussian smearing. A learned potential proposed each route, and r²SCAN and HSE06 each relaxed its ends and its elastic band, unless a member's note says otherwise. The other hybrids are single points on HSE06's path, and the other functionals on r²SCAN's. Each member has its own lowest route, so the partner atoms can differ, as well as what the series changes. A route has a start and an end. Each is this route's own local minimum, with the reactants or the products side by side, and their lowest form can lie well under it. Against 10 measured activation energies of H₂'s reaction with dangling bonds and of the H's loss, with zero-point terms, HSE06 was 0.35 eV off on average (16% of their size). That missed our marks, but beat predicting no change between like cases. The others' mean misses were: HISS 0.36 eV (17%), r²SCAN 0.39 eV (18%). At the Si and Ge of a channel, its barriers counted from H₂ in the gas were on average 0.33 eV too low (21%), and its energies to free an H atom 0.48 eV too high (18%). Some of the measured barriers count from H₂ dissolved in the oxide, which could move that first error by 0.1 eV (6%) either way. Those are all in Si, SiGe, SiC or SiO₂, and no other material's, passivant's or step's energy was checked."], "members": [{"member": "H that leaves", "note": "The step is H in the O vacancy → the vacancy + H on a nearby anion, in a cell of charge +1. In HSE06 and r²SCAN an atom over 5 Å away moves by over 0.4 Å between the ends, so the energies may include a change in the stack itself. In r²SCAN another route's end, with the products placed otherwise, lies 0.11 eV under this one's, so the barrier from there is that much higher. The two paths differ in whether Hf149–O207 and Ga36–O102 change, so some of the functionals' spread may come from that.", "HSE06": 2.35, "HISS": 2.55, "r²SCAN": 2.39}, {"member": "a proton that strips its H", "note": "The step is H in the O vacancy + H on a nearby anion → the vacancy + H₂, in a cell of charge +2. In r²SCAN another route's start, with the reactants placed otherwise, lies 0.06 eV under this one's, so the barrier from there is that much higher.", "HSE06": 0.97, "HISS": 1.04, "r²SCAN": 0.88}], "agreement": {"margin": 0.05, "all methods": {"on_each_member's_sign": {"agree": 2, "disagree": 0}, "on_each_pair's_order": {"agree": 1, "disagree": 0}}, "HISS against HSE06": {"on_each_member's_sign": {"agree": 2, "disagree": 0}, "on_each_pair's_order": {"agree": 1, "disagree": 0}, "mean_difference": 0.135, "mean_absolute_difference_as_percent_of_the_mean_size": 8.1, "mean_absolute_difference_in_changes_between_members_as_percent_of_their_mean_size": 9.4}, "r²SCAN against HSE06": {"on_each_member's_sign": {"agree": 2, "disagree": 0}, "on_each_pair's_order": {"agree": 1, "disagree": 0}, "mean_difference": -0.025, "mean_absolute_difference_as_percent_of_the_mean_size": 3.9, "mean_absolute_difference_in_changes_between_members_as_percent_of_their_mean_size": 9.4}}}]}